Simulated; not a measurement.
{"formula": "BaCoIrP2", "space_group": "I-4m2", "property": "Mössbauer parameters", "of": {"nucleus": "193Ir"}, "method": {"name": "r²SCAN", "program": "dft", "known_error": "These runs use's own PAW data, which differ from the ground state's."}, "notes": ["Spin–orbit coupling is left out, which can move the gradients at and beside Ir. In our tests it moved some heavy elements' by next to nothing, and Bi's in Bi₂Se₃ by over half.", "The remaining notes are on the crystal's structure and ground state.", "r²SCAN puts the magnetic metals Cr, Fe and Co too low in energy beside many of their compounds, so one that has been made can seem unstable, most of all where that element is among its competing phases."], "structure": {"cell": {"a": 3.828, "c": 12.844}, "sites": [["Ba", "2a", 0, 0, 0], ["Co", "2c", 0, 0.5, 0.25], ["Ir", "2d", 0, 0.5, 0.75], ["P", "4e", 0, 0, 0.348]], "relaxed_in": "r²SCAN", "starting_structure": "a calculated one from the Alexandria database"}, "values": {"sites": {"Ir": {"isomer_shift_mm_per_s": 0.24, "quadrupole_splitting_mm_per_s": 0.67, "Vzz_1e21_V_per_m2": 4.36, "asymmetry": 0, "Vzz_axis": "along c"}}}, "ground_state": {"method": "r²SCAN", "program": "dft", "energy_above_hull_meV_per_atom": 28, "magnetic_order": "none"}, "notes_on_the_results": {"notes": ["The parameters are for atoms at rest. Velocities are for the γ ray of 73 keV. The splitting has the sign of eQVzz, for the ground level's tabulated quadrupole moment Q of +751 mb (Stone, IAEA, INDC(NDS)-0833, 2021).", "By Löwdin's projections in the DFT code, Ir's d orbitals hold 8.03 electrons, and dxy + dx²−y² − (dxz + dyz)/2 − dz² is −0.14, with z along the axis of Vzz. These counts move charge from anions to cations, so they compare only between sites with like neighbours, and to about 0.03 electron. A positive imbalance makes Vzz more positive, but uneven p orbitals, which aren't counted, often outweigh it.", "The isomer shift is against Ir metal, from the density at the nucleus by a straight line that is fitted to the measured shifts of 7 sites. So few sites make the known error itself unsure, and five of them are complex ions, which we calculated in salts of our own choice."]}, "run_times": {"this_property": ["r²SCAN single point with electric field gradients (5 atoms, 3,969 k-points): 54 s on 4 vCPUs (Intel Xeon).", "r²SCAN single point with electric field gradients on a coarser k-mesh as a check (5 atoms, 1,944 k-points): 34 s on 4 vCPUs (Intel Xeon).", "r²SCAN single point (5 atoms, 972 k-points): 18 s on 4 vCPUs (AMD EPYC).", "Together these used 7.1 vCPU-minutes."]}}